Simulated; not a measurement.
{"material": "ZrO2 with Dy on 12.5% of the cation sites and compensating vacancies on 3.12% of the O sites, stress-free", "series": ["ZrO2 with 4 X on cation sites and 2 anion vacancies, in a cell of 32 formula units, stress-free: the element X changes", "Fluorite oxides with 4 Dy on cation sites and 2 anion vacancies, in a cell of 32 formula units, stress-free: the host changes", "ZrO2 with 2n Dy on cation sites and n anion vacancies, in a cell of 32 formula units, stress-free: the number n changes"], "method": "Plane-wave PAW DFT in our DFT code, with static nuclei, in a neutral periodic cell of 32 formula units, Zr28Dy4O62. Structures were searched with the learned potential PET-MAD, which also proposed the steps, and relaxed on r²SCAN+rVV10's forces at the k-point (¼, ¼, ¼). Values in r²SCAN, PBEsol and LDA are each relaxed again in that functional, on its own lattice, and HSE06's are single points on the r²SCAN+rVV10 structures. Energies, gaps and charges are taken on four k-points that include Γ, after a search for lower electronic states, which also tries spin in the main method, and in the others if the gap is narrow. A gap is between the last filled and the first empty level there, a defect's included. The smooth cutoff is centred at 570 eV, or 510 eV in HSE06. The cell's edges are free and its angles held, but for the monoclinic phase's own. The polar phase's long axis is a, its polar and spacer layers alternate along b, and its polar axis is c. Space groups are those of the pure oxides. Each phase was tested for a plateau by relaxing its atoms further, towards 0.001 eV/Å, and then its cell if they moved, and any fall of over 0.5 meV per formula unit was kept. The cations are in one fixed quasi-random arrangement. The 4f shell of Dy is held in the core. Coordinations are Hoppe's effective ones, with their weighted bond lengths. PET-MAD tried each compensating vacancy or guest anion on each site in turn, separately in each stress-free phase. With several such vacancies that reaches only a few of their arrangements, so a phase's lowest one may lie several to tens of meV per formula unit under the one that is given. The search for the tetragonal phase leans against forms in which Hf and Zr lose their eighth bond, and of two searches for a sevenfold phase, one that keeps it whole is preferred to one that half collapses. Two cells' levels are lined up by the mean electrostatic potential at their O atoms. There is no vibrational, surface or interface energy.", "known_errors": ["The checks against measurements give mean differences, for r²SCAN+rVV10 unless another method is named. Our marks were set beforehand. A value's is in brackets, and changes between compositions or stresses have to be within 50% of their size, with 80% going the right way.", "The polar phase's lattice constants, against measured ones of HfO2 with Ce, Y or Zr and of ZrO2: 0.6% off on 16 values (mark 1%). This met our marks.", "The HSE06 gap, against a film of Hf0.5Zr0.5O2: 6% too high on 1 value (mark 10%). This met our marks.", "The tetragonal phase's energy over the monoclinic's at 0 K, against the heats of that change in hot HfO2 and ZrO2: 28% too high on 2 values (mark 30%); the change is 98% off. This missed our marks.", "Whether the dopants with which one lab found a high remanent polarisation (Y, La, Sr, Ba, Nd, Sm and Er) favour polar over monoclinic HfO2, at 6.25%, more than those with a low one (Al, Ga, In, Mg, Co and Ni): 42 of 42 pairs go the right way. This met our marks. The order within either group wasn't tested.", "Which way HfO2's phases move with more Y, Sr, Ba, Mg or Ce, against experiment: 5 of 6 go the right way. This met our marks. The wrong one is Mg's.", "Other dopants weren't checked, nor the effects of vacancies or strain.", "VASP's r²SCAN+rVV10 differs by 6% on 23 energies (of 36 meV per formula unit on average).", "In undoped crystals, on 33 energies (of 47 meV per formula unit on average), the differences from the RPA are 6% for r²SCAN+rVV10, 33% for r²SCAN, 13% for PBEsol, 35% for LDA and 50% for HSE06.", "A doped cell's stress-free phases are searched twice, the second time harder. So a lower form may remain.", "Another quasi-random arrangement of the dopants changed 84 energies between phases by 24% on average, and 28 meV per formula unit at most."], "doubts": ["Some of these results are doubtful; see the notes after them."], "energy_over_the_polar_phase_meV_per_formula_unit": {"monoclinic (P2₁/c)": {"r²SCAN+rVV10": -27.8, "r²SCAN": -40.8, "PBEsol": -41.5, "LDA": -30.1, "HSE06": -51.9, "methods_agree_on_the_sign": "yes"}, "antipolar orthorhombic (Pbca)": {"r²SCAN+rVV10": -17.7, "r²SCAN": -14.1, "PBEsol": -14.2, "LDA": -19.8, "HSE06": -12.1, "methods_agree_on_the_sign": "yes"}, "tetragonal (P4₂/nmc)": {"r²SCAN+rVV10": -53.7, "r²SCAN": -43.6, "PBEsol": -48.8, "LDA": -72.6, "HSE06": -42.6, "methods_agree_on_the_sign": "yes"}}, "lowest_of_these": {"r²SCAN+rVV10": "tetragonal", "r²SCAN": "tetragonal", "PBEsol": "tetragonal", "LDA": "tetragonal", "HSE06": "monoclinic"}, "r²SCAN+rVV10_over_the_polar_phase_in_two_other_quasi_random_arrangements_searched_once_meV_per_formula_unit": [{"monoclinic": -9.4, "antipolar": -16.3, "tetragonal": -48.4}, {"monoclinic": -9.2, "antipolar": 1.0, "tetragonal": -37.1}], "changes": {"from": "ZrO2, stress-free", "the monoclinic (P2₁/c) phase's energy over the polar phase's, in meV per formula unit": {"r²SCAN+rVV10": 6.4, "r²SCAN": 9.6, "PBEsol": 11.2, "LDA": 9.4, "HSE06": 10.8, "methods_agree_on_the_sign": "yes"}, "the antipolar orthorhombic (Pbca) phase's energy over the polar phase's, in meV per formula unit": {"r²SCAN+rVV10": -3.9, "r²SCAN": -4.1, "PBEsol": -3.0, "LDA": -6.6, "HSE06": -4.7, "methods_agree_on_the_sign": "yes"}, "the tetragonal (P4₂/nmc) phase's energy over the polar phase's, in meV per formula unit": {"r²SCAN+rVV10": -80.5, "r²SCAN": -74.0, "PBEsol": -74.8, "LDA": -82.7, "HSE06": -74.3, "methods_agree_on_the_sign": "yes"}, "the polar phase's gap, in eV": {"r²SCAN+rVV10": -0.52, "r²SCAN": -0.46, "PBEsol": -0.41, "LDA": -0.45, "HSE06": -0.55, "methods_agree_on_the_sign": "yes"}, "the polar phase's last filled and first empty levels, in eV": {"HSE06": [0.01, -0.54]}}, "phases": {"polar orthorhombic (Pca2₁)": {"search": "PET-MAD relaxed 283 starts, of which 222 kept this phase, and r²SCAN+rVV10 refined 18.", "r²SCAN+rVV10": {"a_b_c_A": [5.287, 5.104, 5.156], "volume_per_cation_site_A3": 34.78, "by_element": {"Dy": {"coordination": 6.8, "bond_A": 2.307, "bader_charge_e": 2.21}, "Zr": {"coordination": 6.5, "bond_A": 2.137, "bader_charge_e": 2.68}, "O": {"coordination": 3.3, "bond_A": 2.149, "bader_charge_e": -1.35}}, "mean_anion_shifts_from_fluorite_A": {"tetragonal_along_a": 0.314, "polar_along_c": 0.244, "antipolar_along_c": 0.235}, "rms_shift_from_the_pure_phase_A": 0.16}, "r²SCAN": {"a_b_c_A": [5.302, 5.115, 5.169]}, "PBEsol": {"a_b_c_A": [5.273, 5.093, 5.143]}, "LDA": {"a_b_c_A": [5.224, 5.058, 5.104]}, "gap_eV": {"r²SCAN+rVV10": 3.88, "r²SCAN": 3.94, "PBEsol": 3.46, "LDA": 3.45, "HSE06": 4.97}, "lowest_sites_found": [{"what": "anion vacancy", "bonded_sites": ["Zr", "Zr", "Zr"], "nearest_dopant_A": 3.5, "nearest_vacancy_A": 7.0}, {"what": "anion vacancy", "bonded_sites": ["Zr", "Zr", "Zr"], "nearest_dopant_A": 4.4, "nearest_vacancy_A": 7.0}]}, "monoclinic (P2₁/c)": {"search": "PET-MAD relaxed 171 starts, of which 170 kept this phase, and r²SCAN+rVV10 refined 18.", "r²SCAN+rVV10": {"a_b_c_A": [5.33, 5.179, 5.242], "angles_deg": [90.0, 90.0, 98.8], "volume_per_cation_site_A3": 35.74, "by_element": {"Dy": {"coordination": 6.6, "bond_A": 2.29, "bader_charge_e": 2.2}, "Zr": {"coordination": 6.5, "bond_A": 2.136, "bader_charge_e": 2.67}, "O": {"coordination": 3.4, "bond_A": 2.149, "bader_charge_e": -1.35}}}, "r²SCAN": {"a_b_c_A": [5.356, 5.199, 5.246], "angles_deg": [90.0, 90.0, 99.0]}, "PBEsol": {"a_b_c_A": [5.326, 5.176, 5.227], "angles_deg": [90.0, 90.0, 99.3]}, "LDA": {"a_b_c_A": [5.275, 5.134, 5.191], "angles_deg": [90.0, 90.0, 99.2]}, "gap_eV": {"r²SCAN+rVV10": 3.98, "r²SCAN": 4.02, "PBEsol": 3.53, "LDA": 3.5, "HSE06": 5.07}, "last_filled_and_first_empty_levels'_shifts_from_the_polar_phase_eV": {"HSE06": [-0.05, 0.05]}, "lowest_sites_found": [{"what": "anion vacancy", "bonded_sites": ["Dy", "Zr", "Zr"], "nearest_dopant_A": 2.1, "nearest_vacancy_A": 5.5}, {"what": "anion vacancy", "bonded_sites": ["Zr", "Zr", "Zr"], "nearest_dopant_A": 3.6, "nearest_vacancy_A": 5.5}]}, "antipolar orthorhombic (Pbca)": {"search": "PET-MAD relaxed 171 starts, of which 171 kept this phase, and r²SCAN+rVV10 refined 18.", "r²SCAN+rVV10": {"a_b_c_A": [5.276, 5.084, 5.147], "volume_per_cation_site_A3": 34.52, "by_element": {"Dy": {"coordination": 6.8, "bond_A": 2.299, "bader_charge_e": 2.2}, "Zr": {"coordination": 6.6, "bond_A": 2.142, "bader_charge_e": 2.68}, "O": {"coordination": 3.4, "bond_A": 2.153, "bader_charge_e": -1.35}}}, "r²SCAN": {"a_b_c_A": [5.288, 5.097, 5.16]}, "PBEsol": {"a_b_c_A": [5.262, 5.074, 5.134]}, "LDA": {"a_b_c_A": [5.191, 5.052, 5.095]}, "gap_eV": {"r²SCAN+rVV10": 4.11, "r²SCAN": 4.14, "PBEsol": 3.64, "LDA": 3.69, "HSE06": 5.22}, "last_filled_and_first_empty_levels'_shifts_from_the_polar_phase_eV": {"HSE06": [-0.07, 0.18]}, "lowest_sites_found": [{"what": "anion vacancy", "bonded_sites": ["Dy", "Zr", "Zr"], "nearest_dopant_A": 2.0, "nearest_vacancy_A": 5.3}, {"what": "anion vacancy", "bonded_sites": ["Zr", "Zr", "Zr"], "nearest_dopant_A": 3.6, "nearest_vacancy_A": 5.3}]}, "tetragonal (P4₂/nmc)": {"search": "PET-MAD relaxed 171 starts, of which 171 kept this phase, and r²SCAN+rVV10 refined 18.", "r²SCAN+rVV10": {"a_b_c_A": [5.131, 5.129, 5.16], "volume_per_cation_site_A3": 33.95, "by_element": {"Dy": {"coordination": 7.8, "bond_A": 2.342, "bader_charge_e": 2.22}, "Zr": {"coordination": 6.7, "bond_A": 2.155, "bader_charge_e": 2.69}, "O": {"coordination": 3.5, "bond_A": 2.173, "bader_charge_e": -1.36}}, "rms_shift_from_the_pure_phase_A": 0.21, "share_of_Hf_and_Zr_with_eight_bonds_of_those_that_vacancies_allow": 0.9}, "r²SCAN": {"a_b_c_A": [5.144, 5.143, 5.177]}, "PBEsol": {"a_b_c_A": [5.116, 5.115, 5.143]}, "LDA": {"a_b_c_A": [5.074, 5.07, 5.091]}, "gap_eV": {"r²SCAN+rVV10": 4.42, "r²SCAN": 4.42, "PBEsol": 3.9, "LDA": 3.88, "HSE06": 5.56}, "last_filled_and_first_empty_levels'_shifts_from_the_polar_phase_eV": {"HSE06": [-0.04, 0.55]}, "lowest_sites_found": [{"what": "anion vacancy", "bonded_sites": ["Zr", "Zr", "Zr", "Zr"], "nearest_dopant_A": 4.2, "nearest_vacancy_A": 6.3}, {"what": "anion vacancy", "bonded_sites": ["Zr", "Zr", "Zr", "Zr"], "nearest_dopant_A": 4.2, "nearest_vacancy_A": 6.3}]}, "non-polar orthorhombic (Pbcn)": {"search": "PET-MAD relaxed 387 starts, of which 0 kept this phase, and r²SCAN+rVV10 refined 2.", "not_found": "In r²SCAN+rVV10 it relaxed to a structure nearer to the tetragonal phase. It ended 0.14 Å rms from the pure tetragonal phase, with 0 atoms over 0.7 Å from its sites, and 10% of the way to the antipolar phase. That end lies at -19.8 meV per formula unit from the polar phase."}}, "r²SCAN+rVV10_structure_of_the_polar_phase": {"cell_A": [[10.574, 0.0, 0.0], [0.0, 10.207, 0.0], [0.0, 0.0, 10.313]], "fractional_positions": {"Dy": "0.0088 0.0057 0.0070; 0.2378 0.5099 0.2584; 0.5055 0.5115 0.5037; 0.4883 0.7454 0.7528", "Zr": "0.0192 0.0048 0.5000; 0.0044 0.2345 0.2566; 0.9872 0.2396 0.7527; 0.0146 0.5046 0.9992; 0.0103 0.5052 0.5047; 0.9839 0.7400 0.2510; 0.9829 0.7387 0.7521; 0.2392 0.0031 0.2501; 0.2339 0.0082 0.7509; 0.2661 0.2378 0.9983; 0.2700 0.2403 0.5017; 0.2336 0.5061 0.7533; 0.2617 0.7370 0.9995; 0.2449 0.7410 0.5182; 0.5141 0.0045 0.9969; 0.5293 0.0328 0.5052; 0.4831 0.2408 0.2412; 0.4848 0.2471 0.7524; 0.5181 0.5046 0.9952; 0.4867 0.7398 0.2312; 0.7348 0.0111 0.2480; 0.7361 0.0065 0.7437; 0.7561 0.2336 0.9835; 0.7732 0.2472 0.4931; 0.7253 0.5269 0.2600; 0.7359 0.5072 0.7452; 0.7664 0.7377 0.9925; 0.7637 0.7468 0.5018", "O": "0.1425 0.1424 0.1311; 0.1263 0.1416 0.3802; 0.1372 0.1390 0.6261; 0.1183 0.1455 0.8733; 0.0532 0.4033 0.1747; 0.1760 0.4045 0.4439; 0.0654 0.4050 0.6827; 0.1795 0.4045 0.9318; 0.1252 0.6490 0.1251; 0.1038 0.6431 0.3852; 0.1250 0.6363 0.6323; 0.1149 0.6382 0.8761; 0.0693 0.9092 0.1963; 0.1912 0.9083 0.4273; 0.0741 0.8969 0.6672; 0.1823 0.8975 0.9162; 0.3869 0.1010 0.1230; 0.3792 0.0911 0.3750; 0.3911 0.1178 0.6244; 0.3662 0.1024 0.8737; 0.3279 0.3365 0.1660; 0.4200 0.3392 0.4068; 0.3195 0.3434 0.6755; 0.4326 0.3379 0.9265; 0.3917 0.6023 0.1254; 0.3691 0.6638 0.3826; 0.3636 0.6087 0.6315; 0.3628 0.5994 0.8830; 0.3190 0.8392 0.1791; 0.3270 0.8618 0.6552; 0.4286 0.8386 0.9437; 0.6354 0.1372 0.1176; 0.6263 0.1522 0.3699; 0.6399 0.1535 0.6198; 0.6140 0.1377 0.8685; 0.5962 0.3958 0.1674; 0.6857 0.4077 0.4190; 0.5696 0.4090 0.6870; 0.6818 0.4007 0.9209; 0.6308 0.6455 0.1218; 0.6173 0.6529 0.3655; 0.6417 0.6435 0.6225; 0.6230 0.6325 0.8790; 0.5697 0.9097 0.1756; 0.6656 0.9063 0.4169; 0.5779 0.9189 0.6603; 0.6766 0.9000 0.9145; 0.8747 0.1501 0.1330; 0.8733 0.1033 0.3755; 0.8898 0.1070 0.6239; 0.8588 0.1073 0.8706; 0.9283 0.3477 0.4083; 0.8232 0.3449 0.6665; 0.9257 0.3394 0.9297; 0.8748 0.5992 0.1287; 0.8612 0.6127 0.3795; 0.8834 0.6090 0.6261; 0.8668 0.5987 0.8748; 0.8242 0.8536 0.1643; 0.9276 0.8456 0.4257; 0.8220 0.8448 0.6719; 0.9249 0.8311 0.9189"}}, "notes_on_the_results": {"doubts": ["Of two searches for the stress-free polar phase, before any neutral vacancy was added, the less distorted cell was kept, which lay 15% of the way to another phase or variant. The other, at 28%, was 19 meV per formula unit lower in r²SCAN+rVV10."]}, "run_times": ["one phase's search with PET-MAD, and its r²SCAN+rVV10 relaxations in our DFT code, 20 runs (94 atoms): 758 to 5,606 s each on 8 vCPUs (AMD EPYC).", "tighter r²SCAN+rVV10 relaxations of the phases in our DFT code, 12 runs (94 atoms): 50 to 248 s each on 8 vCPUs (AMD EPYC, Intel Xeon).", "r²SCAN+rVV10 single points in our DFT code, with a search for lower electronic states and Bader charges (94 atoms): 518 s on 16 vCPUs (AMD EPYC).", "the phases, bands and saddle relaxed again in r²SCAN, in our DFT code, with steps from PET-MAD (94 atoms): 240 s on 8 vCPUs (AMD EPYC).", "tighter r²SCAN relaxations of the phases in our DFT code (94 atoms): 163 s on 8 vCPUs (AMD EPYC).", "r²SCAN single points in our DFT code, with a search for lower electronic states (94 atoms): 378 s on 16 vCPUs (Intel Xeon).", "the phases, bands and saddle relaxed again in PBEsol, in our DFT code, with steps from PET-MAD (94 atoms): 172 s on 8 vCPUs (AMD EPYC).", "tighter PBEsol relaxations of the phases in our DFT code (94 atoms): 305 s on 8 vCPUs (Intel Xeon).", "PBEsol single points in our DFT code, with a search for lower electronic states (94 atoms): 104 s on 16 vCPUs (AMD EPYC).", "the phases, bands and saddle relaxed again in LDA, in our DFT code, with steps from PET-MAD (94 atoms): 227 s on 8 vCPUs (AMD EPYC).", "tighter LDA relaxations of the phases in our DFT code (94 atoms): 152 s on 8 vCPUs (Intel Xeon).", "LDA single points in our DFT code, with a search for lower electronic states (94 atoms): 111 s on 16 vCPUs (AMD EPYC).", "HSE06 single points in our DFT code, with a search for lower electronic states (94 atoms): 48 s on one H200.", "r²SCAN+rVV10 single points in our DFT code, with a search for lower electronic states, 2 runs (94 atoms): 115 s each on 16 vCPUs (AMD EPYC)."]}